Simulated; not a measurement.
{"formula": "YbSbO4", "space_group": "P-1", "property": "relaxed structure and formation energy", "method": {"name": "r²SCAN", "program": "our DFT code", "known_error": "On oxides and halides in our tests, it missed measured formation enthalpies by 0.07 eV per atom and volumes by 1% on average. Its competing phases and elements may have used any of our builds. Put on one zero, their energies agreed within 0.13 meV per atom in nine of ten, but about one magnetic run in fifty ended in another state."}, "notes": ["The values with spin–orbit coupling rest on a further run, with no atom moved and the spins started along c. All the others leave it out. In our tests on six compounds, our DFT code and VASP differed by 0.01 eV per atom on average in the coupling's effect on the formation energy.", "The hull is built from a list of measured and predicted phases of these elements, in the same method. Most of those were relaxed by a learned potential and then loosely by DFT, which in a few left the potential's cell as it was.", "A label such as Yb1 counts that element's sites, in the structure's order.", "The formation energy is relative to fcc Yb, rhombohedral Sb and O₂ molecules.", "r²SCAN binds trivalent Yb too weakly, by about 0.6 eV for each Yb atom beyond its usual error, and divalent YbCl₂ by 0.4, in our tests against measurement. It also puts Yb's filled 4f levels too high, which narrows the gap of a compound of divalent Yb or closes it.", "Beside the open 4f shell of trivalent Ce, Eu or Yb, the gap in r²SCAN usually opens at the 4f levels, and was 4 to 8 times too narrow in our tests on five oxides.", "With spin–orbit coupling a gap in r²SCAN is usually too narrow, so it needn't be nearer the real one than the gap without.", "r²SCAN can choose the wrong magnetic order, or give one to a crystal that really has none."], "caution": "Some of these results are doubtful; see the notes after them.", "values": {"formation_energy_eV_per_atom": -2.44, "energy_above_hull_meV_per_atom": 0, "cohesive_energy_eV_per_atom": 5.1, "band_gap_eV": 0.83, "gap_is_direct": false, "least_direct_gap_eV": 0.85, "density_g_per_cm3": 8.16, "volume_Å3_per_atom": 12.17, "magnetic_order": "ferromagnetic", "kind_of_order_is_decided_in_this_method": false, "net_moment_μB_per_formula_unit": 1.0, "formation_energy_with_spin_orbit_eV_per_atom": -2.452, "band_gap_with_spin_orbit_eV": 0.64, "dimensions_of_bonding": 3, "is_polar": false, "nearest_neighbours_Å": {"Sb–O": 1.94, "Yb–O": 2.16}, "neighbours": {"Yb1": "7 O at 2.16 to 2.52 Å [1 more O at 3.05 Å]", "Yb2": "8 O at 2.21 to 2.61 Å", "Sb1 and Sb2": "6 O at 1.94 to 2.02 Å [SbO₆ octahedron, angles 79 to 100°]", "O1": "1 Sb at 1.96 Å and 3 Yb (1 at 2.22, 1 at 2.36 and 1 at 2.61 Å)", "O2 and O8": "1 Sb at 2.00 to 2.01 Å and 3 Yb (2 at 2.19 to 2.23 and 1 at 2.52 Å)", "O3 and O6": "2 Sb at 1.97 to 2.02 Å (131° apart) and 1 Yb at 2.45 to 2.61 Å", "O4 and O5": "2 Sb at 1.97 to 2.00 Å (137 to 139° apart) and 1 Yb at 2.26 to 2.29 Å", "O7": "1 Sb at 1.94 Å and 2 Yb at 2.16 and 2.33 Å"}, "shortest_distances_of_other_pairs_Å": {"Yb–Sb": 3.41, "Sb–Sb": 3.63, "Yb–Yb": 3.7}, "lowest_mixture_of_other_formulas": [{"formula": "YbSb3O9", "space_group": "Cmcm", "share_of_atoms": 0.542, "formation_energy_eV_per_atom": -1.851, "structure_is_by_analogy": true}, {"formula": "Yb3SbO7", "space_group": "Cmcm", "share_of_atoms": 0.458, "formation_energy_eV_per_atom": -2.952, "structure_is_by_analogy": true}], "energy_above_that_mixture_meV_per_atom": -84}, "structure": {"cell": {"a": 5.281, "b": 7.419, "c": 7.541, "alpha": 81.5, "beta": 88.31, "gamma": 89.77}, "sites": [["Yb", "2i", 0.2156, 0.3897, 0.3473], ["Yb", "2i", 0.2652, 0.8864, 0.3672], ["Sb", "2i", 0.2373, 0.3074, 0.8364], ["Sb", "2i", 0.2749, 0.8095, 0.8364], ["O", "2i", 0.0052, 0.8828, 0.6677], ["O", "2i", 0.0346, 0.3278, 0.6138], ["O", "2i", 0.0888, 0.8121, 0.0663], ["O", "2i", 0.1232, 0.5632, 0.8309], ["O", "2i", 0.3926, 0.0625, 0.8276], ["O", "2i", 0.4017, 0.3083, 0.0688], ["O", "2i", 0.4708, 0.6194, 0.3184], ["O", "2i", 0.4918, 0.8257, 0.6114]], "relaxed_in": "r²SCAN", "before_relaxation": {"source": "a guess, made by putting other elements into another crystal's structure, and relaxing or resizing it with learned potentials", "space_group": "P-1", "cell": {"a": 5.282, "b": 7.416, "c": 7.538, "alpha": 81.43, "beta": 88.09, "gamma": 89.68}, "sites": [["Yb", "2i", 0.2143, 0.3904, 0.3461], ["Yb", "2i", 0.2639, 0.8862, 0.3681], ["Sb", "2i", 0.2374, 0.3062, 0.8366], ["Sb", "2i", 0.2763, 0.8085, 0.8358], ["O", "2i", 0.0068, 0.8824, 0.6674], ["O", "2i", 0.0361, 0.3269, 0.6141], ["O", "2i", 0.0898, 0.8125, 0.0661], ["O", "2i", 0.1245, 0.5625, 0.8309], ["O", "2i", 0.3933, 0.0615, 0.8274], ["O", "2i", 0.399, 0.3078, 0.0698], ["O", "2i", 0.4688, 0.6198, 0.3167], ["O", "2i", 0.4932, 0.8241, 0.6107]]}}, "notes_on_the_results": {"notes": ["DFT reaches this structure both by itself and after a learned potential has taken the relaxation's first steps. No distortion of lower symmetry was looked for, except any that an order of spins or orbitals brings, so the crystal may be unstable against one.", "The lowest orders that were compared lie within 1 meV per magnetic atom of each other, so in this method the crystal would order only below about 10 K, if at all, unless other pairs of spins couple more strongly.", "Through its 7 O, Yb1 shares edges with 4 Yb and 3 Sb, and corners with 1 Yb and 3 Sb. Through its 8 O, Yb2 shares edges with 5 Yb and 4 Sb, and corners with 1 Yb and 2 Sb. Through its 6 O, Sb1 shares edges with 3 Yb, and corners with 3 Yb and 4 Sb (Sb–O–Sb 131 to 139°). Through its 6 O, Sb2 shares edges with 4 Yb, and corners with 2 Yb and 4 Sb (Sb–O–Sb 131 to 139°).", "Another structure of this formula, one built by analogy with a form of TmSbO₄, in space group P2_1/c, is level with the crystal, and has nearly the same volume.", "The relaxed crystal is itself among the listed phases, one built by analogy with a form of TmSbO₄.", "The magnetic order is undecided, since the lowest states are too close to rank with confidence.", "The band gap is indirect, from the zone-boundary point k = (0, 0, 0.5) to a point near k = (0.22, 0.03, −0.35). At their nearest, the two edges' k-points lie 0.29 Å⁻¹ apart. Both edges of the gap belong to the minority spin. The least direct gap within one spin lies at the zone-boundary point k = (0, 0, 0.5). Here k is in the reciprocal axes of the conventional cell."]}, "run_times": {"relaxation_and_ground_state": ["The learned potential PET-MAD, first guess at the structure, which DFT may not use (24 atoms): 19 s on 4 vCPUs (AMD EPYC).", "Our DFT code, r²SCAN single point, 42 runs: from 8 s (24 atoms, 36 k-points, spin-polarised) to 2.1 min (48 atoms, 32 k-points, spin-polarised, light settings) on 16 vCPUs, summing to 20 min.", "Our DFT code, r²SCAN relaxation, 2 runs (24 atoms, spin-polarised): 12 s (36 k-points, 4 steps) and 20 s (64 k-points, 6 steps) on 16 vCPUs (AMD EPYC).", "Our DFT code, r²SCAN single point with band energies, 3 runs (24 atoms, spin-polarised): from 22 s (48 k-points, bands at 20 k-points) to 84 s (128 k-points, bands at 246 k-points) on 16 vCPUs (Intel Xeon), summing to 2.7 min.", "Our DFT code, r²SCAN+SOC single point with band energies, 2 runs (24 atoms, 48 k-points): 39 s (with a search for the band edges over many further k-points) and 72 s (bands at 20 k-points) on 16 vCPUs.", "Together these used 6.8 vCPU-hours."]}}